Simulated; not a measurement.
{"formula": "Ca7NbSi4O17F", "space_group": "Pc", "property": "band gap", "method": {"name": "HSE06, without phonons or spin–orbit coupling, but for the values that name the coupling", "program": "dft"}, "notes": ["Coordinates of k are in the reciprocal axes of the conventional cell."], "structure": {"cell": {"a": 7.382, "b": 10.436, "c": 10.824, "beta": 109.7}, "sites": [["Ca", "2a", 0, 0.1197, 0], ["Ca", "2a", 0.1358, 0.3345, 0.7345], ["Ca", "2a", 0.2054, 0.1479, 0.3773], ["Ca", "2a", 0.3299, 0.3643, 0.152], ["Ca", "2a", 0.5132, 0.1294, 0.9783], ["Ca", "2a", 0.647, 0.3466, 0.7478], ["Ca", "2a", 0.7135, 0.1677, 0.3908], ["Nb", "2a", 0.8258, 0.3603, 0.1271], ["Si", "2a", 0.0321, 0.4321, 0.4495], ["Si", "2a", 0.3347, 0.0535, 0.6924], ["Si", "2a", 0.4492, 0.4458, 0.4323], ["Si", "2a", 0.8959, 0.0581, 0.7018], ["O", "2a", 0.0158, 0.2805, 0.4687], ["O", "2a", 0.0565, 0.2629, 0.1862], ["O", "2a", 0.1131, 0.0306, 0.6942], ["O", "2a", 0.2602, 0.4733, 0.4776], ["O", "2a", 0.3155, 0.002, 0.5481], ["O", "2a", 0.3912, 0.2021, 0.727], ["O", "2a", 0.4181, 0.4694, 0.8011], ["O", "2a", 0.4561, 0.0348, 0.3138], ["O", "2a", 0.4541, 0.2974, 0.3941], ["O", "2a", 0.6244, 0.4877, 0.5627], ["O", "2a", 0.6418, 0.271, 0.1788], ["O", "2a", 0.7518, 0.2797, 0.9635], ["O", "2a", 0.7622, 0.0058, 0.5608], ["O", "2a", 0.8745, 0.2091, 0.7253], ["O", "2a", 0.9067, 0.4871, 0.3052], ["O", "2a", 0.9031, 0.0236, 0.3302], ["O", "2a", 1.0053, 0.4953, 0.0756], ["F", "2a", 0.233, 0.2528, 0.9564]], "relaxed_in": "r²SCAN", "starting_structure": "a measured one from the Crystallography Open Database"}, "values": {"band_gap_eV": 5.59, "gap_type": "direct", "valence_top_at": "zone-boundary point k = (0.5, 0.5, 0)", "conduction_bottom_at": "zone-boundary point k = (0.5, 0.5, 0)", "least_direct_gap_eV": 5.59, "band_gap_with_spin_orbit_eV": 5.57}, "ground_state": {"method": "r²SCAN", "program": "dft", "energy_above_hull_meV_per_atom": 0, "band_gap_eV": 4.39, "magnetic_order": "none"}, "notes_on_the_results": {"notes": ["The conduction bands are as low at Γ, to within 0.01 eV.", "The gap with spin–orbit coupling is HSE06's, less the 0.02 eV that the coupling takes from the gap in r²SCAN on this structure."], "on_the_method": {"known_error": "In our tests on 35 oxides of early transition metals to which it gave over 4 eV, HSE06's gap was always wider than the measured one, mostly an edge of absorption, by 1.0 eV on average."}}, "run_times": {"this_property": ["HSE06 single point with band energies (60 atoms, 6 k-points, bands at 6 k-points): 4.1 min on 16 vCPUs (AMD EPYC).", "r²SCAN+SOC single point with band energies (60 atoms, 20 k-points, with a search for the band edges over many further k-points): 8.8 min on 16 vCPUs (AMD EPYC).", "Together these used 3.4 vCPU-hours.", "Of these, the runs added for a study of the band edges with spin–orbit coupling (methods run: r²SCAN+SOC) used 2.3 vCPU-hours.", "A calculation may also rest on runs that weren't added for it."]}}